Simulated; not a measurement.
{"formula": "La2Zn3Ge", "space_group": "Fmmm", "property": "electric field gradients and quadrupole couplings", "method": {"name": "r²SCAN", "program": "dft", "known_error": "In our tests on 74 crystals, none a known magnet or with a U, 83 quadrupole couplings lay typically 10% from the measured ones, but small ones can be far off, and in four salts with nearly degenerate d orbitals Fe's Mössbauer splittings were mostly 1.6 to 3 times too large."}, "notes": ["The gradients are for atoms at rest. Vzz is the tensor's principal value of largest size. A coupling is the size of eQVzz/h, for the isotope's tabulated quadrupole moment Q (Stone, IAEA, INDC(NDS)-0833, 2021). A site's number counts its element's sites in the structure's order.", "The gradients are those of the magnetic state, whose order, uneven filling of the orbitals or slight distortion can give a site a gradient or an asymmetry that the structure's symmetry forbids. Where it makes a site's atoms differ, the largest is given. An NQR line leaves out the hyperfine field of that order, which would split it."], "caution": "Some of these results are doubtful; see the notes after them.", "structure": {"cell": {"a": 8.083, "b": 8.909, "c": 15.365}, "sites": [["La", "8f", 0.25, 0.25, 0.25], ["La", "8g", 0.2465, 0, 0], ["Zn", "8i", 0, 0, 0.1664], ["Zn", "16m", 0, 0.249, 0.4173], ["Ge", "8i", 0, 0, 0.3335]], "relaxed_in": "r²SCAN", "starting_structure": "a calculated one from the Alexandria database"}, "values": {"sites": {"La1": {"Vzz_1e21_V_per_m2": 3.21, "asymmetry": 0.6, "Vzz_axis": "along c", "isotope": "139La", "quadrupole_coupling_size_MHz": 16.0, "highest_NQR_line_MHz": 3.3}, "La2": {"Vzz_1e21_V_per_m2": -2.25, "asymmetry": 0.59, "Vzz_axis": "along a", "isotope": "139La", "quadrupole_coupling_size_MHz": 11.2, "highest_NQR_line_MHz": 2.31}, "Zn1": {"Vzz_1e21_V_per_m2": 9.99, "asymmetry": 0.29, "isotope": "67Zn", "quadrupole_coupling_size_MHz": 29.5, "highest_NQR_line_MHz": 8.7}, "Zn2": {"Vzz_1e21_V_per_m2": 7.18, "asymmetry": 0.46, "isotope": "67Zn", "quadrupole_coupling_size_MHz": 21.2, "highest_NQR_line_MHz": 6.12}, "Ge": {"Vzz_1e21_V_per_m2": -2.59, "asymmetry": 0.11, "isotope": "73Ge", "quadrupole_coupling_size_MHz": 12.3, "highest_NQR_line_MHz": 2.05}}}, "ground_state": {"method": "r²SCAN", "program": "dft", "energy_above_hull_meV_per_atom": 25, "magnetic_order": "ferromagnetic"}, "notes_on_the_results": {"notes": ["At Zn1, Zn2 and Ge, a coarser mesh of k-points may change the gradient by up to a quarter, or by 0.04 × 10²¹ V/m² where it is small.", "The remaining notes are on the crystal's structure and ground state.", "DFT often gives a metal weak moments that the real one lacks, so this one's may not be real."]}, "run_times": {"this_property": ["r²SCAN single point with electric field gradients, 2 runs (12 atoms, spin-polarised): 52 s (360 k-points) and 81 s (720 k-points) on 16 vCPUs (AMD EPYC)."]}}